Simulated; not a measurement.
{"formula": "FrNaTe", "space_group": "P4/nmm", "property": "spin–orbit splittings at the band edges", "method": {"name": "r²SCAN with spin–orbit coupling", "program": "dft", "known_error": "In our tests on 11 semiconductors with no atom heavier than tellurium, r²SCAN's split-off energies were typically 5% under the measured ones (in Carrier and Wei, arXiv:cond-mat/0403409), while its gaps are usually too narrow, and its spin splittings have had only one test against measurement (Sakano et al., arXiv:1205.3005)."}, "notes": ["The bands, and so the gap, were made self-consistent with spin–orbit coupling, with no atom moved.", "The crystal has an inversion, which with time reversal keeps every level twofold, so no band's spins are split.", "The remaining notes are on the crystal's structure and ground state.", "Nearly all the compounds of Fr from which the hull is built are copies of like elements' compounds, so a missing competing phase is likelier than usual.", "The gap in r²SCAN+rVV10 is typically 20 to 30% too narrow, by our tests.", "With spin–orbit coupling a gap in r²SCAN+rVV10 is usually too narrow, so it needn't be nearer the real one than the gap without."], "values": {"r²SCAN_gap_without_the_coupling_eV": 2.27, "r²SCAN_gap_with_the_coupling_eV": 2.0, "valence_top_at": "Z", "conduction_bottom_at": "Γ", "valence_spin_splitting_meV": 0, "valence_spin_splitting_coefficient_α_eV_Å": 0, "conduction_spin_splitting_meV": 0, "conduction_spin_splitting_coefficient_α_eV_Å": 0}, "structure": {"origin_choice": 2, "cell": {"a": 5.313, "c": 8.64}, "sites": [["Fr", "2c", 0.25, 0.25, 0.3477], ["Na", "2a", 0.75, 0.25, 0], ["Te", "2c", 0.25, 0.25, 0.8049]], "relaxed_in": "r²SCAN+rVV10", "starting_structure": "a guess, made by putting other elements into another crystal's structure, with its cell estimated from like compounds, by learned potentials and a fit to DFT's volumes"}, "ground_state": {"method": "r²SCAN+rVV10", "program": "dft", "energy_above_hull_meV_per_atom": 0, "magnetic_order": "none"}, "notes_on_the_results": {"notes": ["Without the coupling, neither edge is a threefold level that lies clear of the other bands, so no split-off energy is given."]}, "run_times": {"this_property": ["r²SCAN single point, 2 runs (6 atoms): 8 s (36 k-points) and 16 s (150 k-points) on 4 vCPUs (Intel Xeon).", "r²SCAN single point with band energies, 2 runs (6 atoms, 36 k-points): 18 s (bands at 12 k-points) and 19 s (bands at 46 k-points) on 4 vCPUs (Intel Xeon).", "r²SCAN+SOC single point with band energies (6 atoms, 36 k-points, with a search for the band edges over many further k-points): 71 s on 16 vCPUs (Intel Xeon).", "Together these used 23 vCPU-minutes."]}}